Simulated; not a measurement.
{"formula": "La2C3", "space_group": "I-43d", "property": "Bader charges", "method": {"name": "r²SCAN, with Bader's analysis of the density", "program": "our DFT code", "known_error": "In our tests on over 100 crystals, our DFT code's and VASP's mean charges of an element differed by 0.01 e in the median, and by about 0.3 e at most, in perchlorates, where our DFT code's match a calculation with all the electrons."}, "notes": ["A Bader charge is not an oxidation state: in a salt it's usually smaller, and in an alloy it also counts how the atoms share the space.", "Our own script averages the atoms' charges, and gives any maximum of the density on a bond between two like atoms of a non-metal or metalloid to those atoms.", "Electrons between the atoms, as in an electride, count as an atom's unless the density has a maximum there."], "structure": {"cell": {"a": 8.835}, "sites": [["La", "16c", 0.0521, 0.0521, 0.0521], ["C", "24d", 0.3004, 0, 0.25]], "relaxed_in": "r²SCAN", "starting_structure": "a measured one from the Crystallography Open Database"}, "values": {"mean_charges_e": {"La": 1.51, "C": -1.01}, "mean_basin_volumes_Å3": {"La": 21.9, "C": 14.1}}, "ground_state": {"method": "r²SCAN", "program": "our DFT code", "energy_above_hull_meV_per_atom": 14, "magnetic_order": "none"}, "run_times": {"this_property": ["Our DFT code, r²SCAN single point with Bader charges (20 atoms, 7×7×7 k-mesh): 33 s on 4 vCPUs (AMD EPYC)."]}}